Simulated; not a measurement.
{"formula": "Li", "space_group": "Im-3m", "property": "relaxed structure and ground state", "method": {"name": "LDA", "program": "dft", "in_general": "The crystal is relaxed with density functional theory in a plane-wave PAW code, using LDA, the local density approximation, with spin. DFT starts from a learned potential's guess (PET-MAD or PET-OMat) where that lies near the starting structure, and from the starting structure too where the guess goes far. A few collinear magnetic orders are tried wherever a moment survives, and the relaxation keeps the starting symmetry unless such an order lowers it. All this is at 0 K, for perfectly ordered crystals, without zero-point energy, spin–orbit coupling, a Hubbard U or long-range dispersion forces."}, "structure": {"cell": {"a": 3.362}, "sites": [["Li", "2a", 0, 0, 0]], "relaxed_in": "LDA", "starting_structure": "a measured one from the Crystallography Open Database", "before_relaxation": {"space_group": "Im-3m", "cell": {"a": 3.509}, "sites": [["Li", "2a", 0, 0, 0]]}}, "values": {"volume_Å3_per_atom": 19.01, "density_g_per_cm3": 0.61, "formation_energy_eV_per_atom": 0.0, "band_gap_eV": 0.0, "magnetic_order": "none"}, "measured": ["Measured at 293 K: a = 3.509 Å (Covington and Montgomery, The Journal of Chemical Physics, 1957; COD 9012448). The relaxed volume is 12.1% smaller."], "notes_on_the_results": {"notes": ["Relaxed Li: space group Im-3m, 1 atom in the primitive cell, 19.01 Å³ per atom, 0.61 g/cm³", "Neighbours: Li has 14 Li (8 at 2.91 and 6 at 3.36 Å).", "Formation energy: 0.000 eV per atom, from bcc Li (space group Im-3m).", "Magnetism: no moments survive from a start with parallel spins. The first, coarse run had moments, which died in the relaxation.", "Band gap (LDA): none, so it is a metal. The density of states at the Fermi level, averaged over about 0.1 eV, is 0.48 per eV per atom."]}, "run_times": {"this_calculation": ["LDA single point (1 atom, 8×8×8 k-mesh, spin-polarised): 1 s on 4 vCPUs (AMD EPYC).", "LDA relaxation, 3 runs (1 atom): from 2 s (23×23×23 k-mesh, 4 steps) to 3 s (17×17×17 k-mesh, spin-polarised, 5 steps) on 4 vCPUs (AMD EPYC), summing to 8 s.", "LDA single point with band energies (1 atom, 2,048 k-points, bands at 331 k-points): 1 s on 4 vCPUs (AMD EPYC).", "Together these used 40 vCPU-seconds."]}}